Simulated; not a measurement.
{"formula": "WPt4Cu", "space_group": "C2/m", "property": "Bader charges", "method": {"name": "r²SCAN, with Bader's analysis of the density", "program": "our DFT code", "known_error": "In our tests on over 100 crystals, our DFT code's and VASP's mean charges of an element differed by 0.01 e in the median, and by about 0.3 e at most, in perchlorates, where our DFT code's match a calculation with all the electrons."}, "notes": ["Sites are numbered by element in the order of the structure's list, and are given only where an element's atoms differ by 0.05 e or more.", "A Bader charge is not an oxidation state: in a salt it's usually smaller, and in an alloy it also counts how the atoms share the space.", "Our own script averages the atoms' charges, and gives any maximum of the density on a bond between two like atoms of a non-metal or metalloid to those atoms.", "Electrons between the atoms, as in an electride, count as an atom's unless the density has a maximum there.", "The values leave out spin–orbit coupling."], "structure": {"cell": {"a": 11.967, "b": 2.754, "c": 5.518, "beta": 103.06}, "sites": [["W", "2a", 0, 0, 0], ["Pt", "4i", 0.342, 0, 0.1728], ["Pt", "4i", 0.3422, 0, 0.6675], ["Cu", "2c", 0, 0, 0.5]], "relaxed_in": "r²SCAN", "starting_structure": "a calculated one from the Alexandria database"}, "values": {"mean_charges_e": {"W": 1.24, "Pt": -0.4, "Cu": 0.36}, "charges_of_unlike_sites_e": {"Pt1": -0.38, "Pt2": -0.43}, "mean_basin_volumes_Å3": {"W": 12.5, "Pt": 16.5, "Cu": 10.1}}, "ground_state": {"method": "r²SCAN", "program": "our DFT code", "energy_above_hull_meV_per_atom": 58, "magnetic_order": "none"}, "run_times": {"this_property": ["Our DFT code, r²SCAN single point with Bader charges (6 atoms, 972 k-points): 37 s on 4 vCPUs (AMD EPYC)."]}}